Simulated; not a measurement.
{"formula": "TiCu6Zn", "space_group": "C2/m", "property": "relaxed structure and formation energy", "method": {"name": "r²SCAN", "program": "dft", "known_error": "On alloys and other crystals with few anions or none in our tests, it missed measured formation enthalpies by 0.05 eV per atom and volumes by 1.5% on average. Its competing phases and elements may have used any of our builds. Put on one zero, their energies agreed within 0.13 meV per atom in nine of ten, but about one magnetic run in fifty ended in another state."}, "notes": ["A learned potential took the relaxation's first steps, and DFT finished it. No distortion of lower symmetry was looked for, except any that an order of spins or orbitals brings, so the crystal may be unstable against one.", "The hull is built from a list of measured and predicted phases of these elements, in the same method. Most of those were relaxed by a learned potential and then loosely by DFT, which in a few left the potential's cell as it was.", "In our tests the cohesive energies of 22 transition metals missed by 0.4 eV per atom on average, and a compound carries its elements' errors in proportion.", "The states at the Fermi level are averaged over about 0.1 eV.", "A label such as Cu1 counts that element's sites, in the structure's order.", "The formation energy is relative to ω-Ti (lower in r²SCAN than its usual form), fcc Cu and hcp Zn.", "Our list of phases has no other structure of this formula, so none was compared."], "values": {"formation_energy_eV_per_atom": -0.077, "energy_above_hull_meV_per_atom": 18, "cohesive_energy_eV_per_atom": 3.77, "band_gap_eV": 0.0, "states_at_fermi_level_per_eV_per_atom": 0.34, "unenhanced_sommerfeld_coefficient_mJ_per_K2_per_mol_of_atoms": 0.81, "density_g_per_cm3": 8.37, "volume_Å3_per_atom": 12.26, "magnetic_order": "none", "dimensions_of_bonding": 3, "is_polar": false, "nearest_neighbours_Å": {"Cu–Cu": 2.53, "Cu–Zn": 2.55, "Ti–Cu": 2.59}, "neighbours": {"Ti": "12 Cu (4 at 2.59, 6 at 2.60 and 2 at 2.61 Å) [cuboctahedron]", "Cu1": "8 Cu at 2.53 to 2.62 Å, 3 Zn (1 at 2.55 and 2 at 2.61 Å) and 1 Ti at 2.60 Å [cuboctahedron]", "Cu2": "1 Zn at 2.58 Å, 8 Cu (5 at 2.59, 1 at 2.60 and 2 at 2.62 Å) and 3 Ti (2 at 2.59 and 1 at 2.61 Å) [cuboctahedron]", "Cu3": "2 Zn at 2.56 Å, 8 Cu at 2.56 to 2.62 Å and 2 Ti at 2.60 Å [cuboctahedron]", "Zn": "12 Cu at 2.55 to 2.61 Å [cuboctahedron]"}, "shortest_distances_of_other_pairs_Å": {"Ti–Zn": 3.62, "Ti–Ti": 3.68, "Zn–Zn": 3.68}, "lowest_mixture_of_other_formulas": [{"formula": "TiCu2Zn", "space_group": "Fm-3m", "share_of_atoms": 0.5, "formation_energy_eV_per_atom": -0.19, "structure_is_from": "the Materials Project"}, {"formula": "Cu", "share_of_atoms": 0.5}], "energy_above_that_mixture_meV_per_atom": 18}, "structure": {"cell": {"a": 8.198, "b": 3.677, "c": 7.246, "beta": 116.11}, "sites": [["Ti", "2a", 0, 0, 0], ["Cu", "4i", 0.2492, 0, 0.3793], ["Cu", "4i", 0.2518, 0, 0.8724], ["Cu", "4i", 0.4957, 0, 0.2522], ["Zn", "2c", 0, 0, 0.5]], "relaxed_in": "r²SCAN", "before_relaxation": {"source": "a calculated one from the Alexandria database", "space_group": "C2/m", "cell": {"a": 8.319, "b": 3.678, "c": 7.432, "beta": 116.4}, "sites": [["Ti", "2a", 0, 0, 0], ["Cu", "4i", 0.2495, 0, 0.3777], ["Cu", "4i", 0.2509, 0, 0.8741], ["Cu", "4i", 0.4983, 0, 0.2514], ["Zn", "2c", 0, 0, 0.5]]}}, "notes_on_the_results": {"notes": ["The relaxed crystal is itself among the listed phases, one from Alexandria.", "No lower state came from starting with parallel or opposed spins."]}, "run_times": {"relaxation_and_ground_state": ["The learned potential PET-MAD, first guess at the structure, which DFT may not use (8 atoms): 11 s on 4 vCPUs (AMD EPYC).", "r²SCAN single point, 8 runs (8 atoms): from 9 s (375 k-points, light settings) to 40 s (375 k-points, spin-polarised, light settings) on 4 vCPUs (Intel Xeon), summing to 3.0 min.", "r²SCAN single point, 5 runs: from 14 s to 34 s (both of those: 16 atoms, 200 k-points, spin-polarised, light settings) on 16 vCPUs (Intel Xeon), summing to 1.7 min.", "r²SCAN relaxation, 2 runs (8 atoms, 5 steps): 10 s (980 k-points) and 12 s (400 k-points) on 16 vCPUs.", "r²SCAN single point with band energies (8 atoms, 480 k-points, bands at 636 k-points): 27 s on 16 vCPUs (Intel Xeon).", "Together these used 53 vCPU-minutes."]}}